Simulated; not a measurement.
{"formula": "Rh5SnAs", "space_group": "P4/mmm", "property": "electric field gradients and quadrupole couplings", "method": {"name": "r²SCAN", "program": "dft", "known_error": "In our tests on 74 crystals, 83 quadrupole couplings of various elements lay typically 10% from the measured ones, and within 25% four times in five, though small ones can be far off."}, "notes": ["The gradients are for atoms at rest. Vzz is the tensor's principal value of largest size. A coupling is the size of eQVzz/h, for the isotope's tabulated quadrupole moment Q (Stone, IAEA, INDC(NDS)-0833, 2021). A site's number counts its element's sites in the structure's order.", "Spin–orbit coupling is left out, which can move the gradients at and beside Sn. In our tests it moved some heavy elements' by next to nothing, and Bi's in Bi₂Se₃ by over half."], "caution": "Some of these results are doubtful; see the notes after them.", "values": {"sites": {"Rh1": {"Vzz_1e21_V_per_m2": -5.88, "asymmetry": 0.0}, "Rh2": {"Vzz_1e21_V_per_m2": -1.55, "asymmetry": 0.33}, "Sn": {"Vzz_1e21_V_per_m2": -3.28, "asymmetry": 0.0}, "As": {"Vzz_1e21_V_per_m2": 5.07, "asymmetry": 0.0, "Vzz_axis": "along c", "isotope": "75As", "quadrupole_coupling_size_MHz": 38.2, "highest_NQR_line_MHz": 19.1}}}, "structure": {"cell": {"a": 4.02, "c": 6.619}, "sites": [["Rh", "1a", 0, 0, 0], ["Rh", "4i", 0, 0.5, 0.286], ["Sn", "1c", 0.5, 0.5, 0], ["As", "1b", 0, 0, 0.5]], "relaxed_in": "r²SCAN", "starting_structure": "a calculated one from the Open Quantum Materials Database"}, "ground_state": {"method": "r²SCAN", "program": "dft", "energy_above_hull_meV_per_atom": 76, "magnetic_order": "none"}, "notes_on_the_results": {"notes": ["By Löwdin's projections, As's p orbital along the axis of Vzz holds 1.12 electrons, and the two across it 1.19 each on average. These counts move charge from anions to cations, so they compare only between sites with like neighbours, and to about 0.03 electron. In our tests an imbalance of under 0.2 electron followed the gradient poorly.", "At Rh1, Rh2 and Sn, a coarser mesh of k-points may change the gradient by up to a quarter, or by 0.04 × 10²¹ V/m² where it is small."]}, "run_times": {"this_property": ["r²SCAN single point with electric field gradients (7 atoms, 3,600 k-points): 19 s on 16 vCPUs (Intel Xeon).", "r²SCAN single point with electric field gradients (7 atoms, 1,694 k-points): 35 s on 4 vCPUs (Intel Xeon).", "r²SCAN single point (7 atoms, 810 k-points): 16 s on 4 vCPUs (Intel Xeon).", "Together these used 8.5 vCPU-minutes."]}}